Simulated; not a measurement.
{"formula": "Zr2CuZn16", "space_group": "R3m", "property": "orbital make-up of the electronic states", "method": {"name": "r²SCAN, with Löwdin's projections of the states", "program": "our DFT code", "known_error": "In our tests on 61 crystals, our DFT code and VASP agreed within 0.05 eV on a centre and 1 point on a share nine times in ten, but another choice of orbitals often changes a share by 10 to 60% of itself, and typically moves a centre by 0.1 eV, or by 0.3 for an early metal's d and 0.7 for a metal's p."}, "notes": ["Our DFT code projects the states on free atoms' orbitals, made orthogonal by Löwdin's method, and our own script averages over energy, so counts and shares are approximate.", "A shell's centre is the mean energy of the middle 80% of its filled states, over all its element's atoms, and its marks are the means around their 10% and 90% points. Its count includes its share of the bonds, so a formally empty shell has one too.", "In our tests against measurement (in arXiv:1505.05245 and arXiv:2007.11150), r²SCAN put the d states of Zn and Cd 1.6 to 3.2 eV too high.", "Energies are from the Fermi level, and states are counted down to −12 eV, or −17 for Zr 4d and Zn 3d. A shell may have gaps between its marks, so its centre is a mean and needn't be a level. Weight in a distant band can pull a mark far out, and the centre too.", "Densities of states are of both spins, and are converged to about 5%, except beside narrow peaks and in dips. Those at the Fermi level are averaged over about 0.1 eV, so beside a steep edge they take in its tail."], "caution": "Some of these results are doubtful; see the notes after them.", "structure": {"cell": {"a": 8.667, "c": 12.739}, "sites": [["Zr", "3a", 0, 0, 0], ["Zr", "3a", 0, 0, 0.3335], ["Cu", "3a", 0, 0, 0.5658], ["Zn", "3a", 0, 0, 0.7661], ["Zn", "9b", 0.1625, 0.8375, 0.1499], ["Zn", "9b", 0.1638, 0.8362, 0.499], ["Zn", "9b", 0.1723, 0.8277, 0.8489], ["Zn", "18c", 0, 0.2978, 0.6655]], "relaxed_in": "r²SCAN", "starting_structure": "a calculated one from the Alexandria database"}, "values": {"filled_shells": {"Zr 4d": {"electrons_per_atom": 3.8, "centre_eV": -1.91, "lower_mark_eV": -5.9, "upper_mark_eV": -0.4}, "Cu 3d": {"electrons_per_atom": 9.8, "centre_eV": -3.24, "lower_mark_eV": -4.1, "upper_mark_eV": -2.5}, "Zn 3d": {"electrons_per_atom": 10.0, "centre_eV": -7.93, "lower_mark_eV": -8.7, "upper_mark_eV": -7.3}}, "states_at_the_fermi_level_per_eV_per_atom": 0.21, "mean_states_per_eV_per_atom_in_ranges_from_the_fermi_level": {"−1.5 to 0 eV": 0.33, "−0.3 to 0 eV": 0.24, "0 to 0.3 eV": 0.23, "0 to 1.5 eV": 0.27}, "shares_at_the_fermi_level_percent": {"Zr 4d": 44, "Zn 3d": 2, "Cu 3d": 1, "the rest": 52}, "states_at_the_fermi_level_per_eV_per_atom_of_its_element": {"Zr 4d": 0.89, "Cu 3d": 0.049, "Zn 3d": 0.005}}, "ground_state": {"method": "r²SCAN", "program": "our DFT code", "energy_above_hull_meV_per_atom": 9, "magnetic_order": "none"}, "notes_on_the_results": {"notes": ["Within 1.5 eV of the Fermi level the density of states, per eV and atom and averaged over about 0.1 eV, is highest (0.52) at the upper end of that range. Within 1.5 eV of the Fermi level it is lowest (0.20) at −0.05 eV.", "The rest of the states lies in shells that aren't named, such as most elements' outer s, or in no orbital, as between the atoms. At the Fermi level it is so large that the named shells are a poor description. Most metals' empty p shells aren't projected on, so their neighbours' counts and shares take in part of that weight."]}, "run_times": {"this_property": ["Our DFT code, r²SCAN single point with density of states (19 atoms, 6×6×6 k-mesh, 10×10×10 k-mesh for the density of states): 40 s on 16 vCPUs (AMD EPYC)."]}}